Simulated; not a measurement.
{"material": "amorphous P₀.₉Hf₀.₁O₂.₄₅ on 4H-SiC", "family": "amorphous insulators on GaN and silicon carbide", "design": {"channel": "4H-SiC", "host": "P", "guest": "Hf", "share": 0.1, "nitrogen": 0}, "what": "one cell of amorphous P₀.₉Hf₀.₁O₂.₄₅", "formula": "Hf3O76P28", "method": "Quenched from the melt with the learned potential PET-MAD, which also gave the vibrations, and relaxed with its cell in r²SCAN (our DFT code). The gap with vibrations is from one snapshot, so its difference from the gap at rest is noisy. A gap is at Γ. It passes over one filled level for every 20 anions, and up to as many empty ones that are spread over fewer than ten atoms. The optical permittivity is from r²SCAN in VASP.", "check_against_measurements": {"summary": "Barriers for holes were compared with 18 photoemission values from three groups, mostly of simple oxides on GaN. A change of insulator within one group's values was 0.63 eV off, against 1.03 eV for predicting no change, but among the metal oxides alone it was hardly better than predicting no change. Barriers for electrons failed the same check (1.6 eV off, no better than no change), and oxynitrides, the interface's own dipole and the other properties are unchecked.", "properties": {"barrier for holes": {"bar": "missed, with an error in a change of 0.63 eV, where 0.5 was allowed and predicting no change gives 1.03", "least_change_taken_as_resolved": "0.65 eV"}}, "failed": {"barrier for electrons": "an error in a change of 1.63 eV, against a bar of 0.50 and 1.60 for predicting no change"}}, "known_limit": "Against 12 measured cases on GaN and SiC, ten of this method's conduction edges were within about 0.8 eV, as often high as low. MgO's was about 3 eV too low, and that of an oxide of Al and Ti 1.5 eV too high. So a change in the barrier for electrons between insulators was no better than predicting none.", "caveats": ["By our own rule, a cell is partly crystallised if its cations' strongest Bragg peak is over half a perfect crystal's. Glassy ones have 0.15 to 0.4 of it, and some lie between.", "The hybrid's gaps of these glasses can miss those of real films by about 2 eV either way. Silica's is 9.9 eV against a measured 8.9 (Afanas'ev and Stesmans, 2000), and MgO's barriers on GaN are 2.3 eV for holes and 0.1 for electrons, against a measured 1.2 and 2.8 (Supardan and colleagues, 2019)."], "quench_ps": 15.3, "partly_crystallised": false, "density_g_cm3": 2.686, "optical_permittivity_zz": 2.267, "gap_ev": {"r2scan": 5.78, "hse06": 6.937, "dielectric_dependent_pbe0": 9.777, "dielectric_dependent_pbe0_with_vibrations": 9.263}, "cations": {"Hf": {"anions_around": 6.333, "median_bond_angstrom": 2.115}, "P": {"anions_around": 4.0, "median_bond_angstrom": 1.566}}, "largest_force_left_ev_angstrom": 0.049, "structure_from_learned_potential": {"lattice_angstrom": [[11.832, 0.0, 0.0], [0.0, 11.832, 0.0], [0.0, 0.0, 11.832]], "sites_fractional": [["O", 0.9601, 0.5487, 0.3259], ["O", 0.3166, 0.5087, 0.9038], ["O", 0.7898, 0.6508, 0.9508], ["O", 0.1702, 0.0316, 0.8397], ["O", 0.137, 0.2021, 0.4765], ["O", 0.876, 0.5317, 0.5189], ["O", 0.6786, 0.138, 0.7682], ["O", 0.8472, 0.2532, 0.6976], ["P", 0.8708, 0.6333, 0.6078], ["O", 0.6097, 0.375, 0.4382], ["P", 0.501, 0.293, 0.4201], ["O", 0.5035, 0.0259, 0.7922], ["O", 0.6009, 0.8189, 0.961], ["P", 0.801, 0.1924, 0.7927], ["O", 0.2242, 0.8357, 0.7544], ["O", 0.1646, 0.2306, 0.758], ["P", 0.3245, 0.7823, 0.0673], ["O", 0.8758, 0.5686, 0.1328], ["O", 0.004, 0.819, 0.4029], ["O", 0.3385, 0.3938, 0.6963], ["P", 0.1835, 0.1052, 0.7357], ["P", 0.0777, 0.1019, 0.5122], ["P", 0.4097, 0.1922, 0.9743], ["O", 0.9139, 0.3498, 0.4063], ["O", 0.2101, 0.3102, 0.1704], ["O", 0.8192, 0.7502, 0.3241], ["P", 0.9862, 0.5615, 0.1963], ["O", 0.4427, 0.834, 0.7446], ["O", 0.1167, 0.4751, 0.7313], ["O", 0.5109, 0.6806, 0.6215], ["Hf", 0.3399, 0.9558, 0.8281], ["O", 0.3005, 0.0721, 0.6915], ["O", 0.2431, 0.514, 0.1025], ["O", 0.3415, 0.2793, 0.9129], ["O", 0.4467, 0.3172, 0.3098], ["O", 0.0891, 0.0703, 0.6426], ["P", 0.9301, 0.9169, 0.0075], ["O", 0.3403, 0.8489, 0.9596], ["O", 0.9726, 0.0231, 0.0484], ["Hf", 0.5413, 0.3469, 0.1584], ["O", 0.7858, 0.2523, 0.91], ["O", 0.7642, 0.4949, 0.3508], ["O", 0.9943, 0.633, 0.6579], ["P", 0.8719, 0.8087, 0.4178], ["P", 0.4633, 0.8105, 0.6216], ["P", 0.4933, 0.5773, 0.5437], ["Hf", 0.2227, 0.3773, 0.8273], ["O", 0.0577, 0.6705, 0.1968], ["O", 0.6646, 0.4224, 0.8436], ["O", 0.9825, 0.8015, 0.0518], ["P", 0.1652, 0.4007, 0.1016], ["O", 0.6088, 0.5814, 0.4635], ["P", 0.2237, 0.776, 0.6449], ["P", 0.6447, 0.1304, 0.3283], ["O", 0.9153, 0.045, 0.2842], ["O", 0.797, 0.8956, 0.0237], ["O", 0.7803, 0.6214, 0.6882], ["O", 0.3932, 0.5661, 0.4739], ["O", 0.6499, 0.2345, 0.2513], ["O", 0.0024, 0.582, 0.9604], ["O", 0.8963, 0.9322, 0.6668], ["O", 0.7467, 0.8994, 0.817], ["P", 0.1057, 0.5554, 0.6323], ["P", 0.0887, 0.7889, 0.1342], ["O", 0.4463, 0.4637, 0.0702], ["O", 0.6532, 0.029, 0.9487], ["O", 0.6174, 0.0203, 0.2829], ["O", 0.7563, 0.1283, 0.41], ["O", 0.1883, 0.7504, 0.0571], ["O", 0.5204, 0.4758, 0.6255], ["P", 0.8866, 0.4682, 0.4046], ["O", 0.5236, 0.2757, 0.7014], ["O", 0.4413, 0.2257, 0.094], ["O", 0.5792, 0.493, 0.2623], ["O", 0.5544, 0.1739, 0.4291], ["O", 0.8611, 0.7452, 0.5354], ["O", 0.4218, 0.3177, 0.5193], ["O", 0.3334, 0.7886, 0.5743], ["O", 0.379, 0.6599, 0.0382], ["P", 0.8655, 0.0524, 0.3954], ["O", 0.3672, 0.0737, 0.9619], ["O", 0.8274, 0.9308, 0.4464], ["P", 0.8673, 0.9511, 0.7835], ["O", 0.528, 0.8814, 0.5457], ["P", 0.4517, 0.3599, 0.6498], ["O", 0.1079, 0.5176, 0.5156], ["O", 0.1023, 0.8851, 0.2072], ["O", 0.9437, 0.0986, 0.4951], ["O", 0.3601, 0.8216, 0.177], ["O", 0.6713, 0.3587, 0.0513], ["P", 0.6919, 0.8969, 0.9414], ["P", 0.126, 0.8585, 0.4392], ["P", 0.5874, 0.0948, 0.8522], ["P", 0.3499, 0.5336, 0.0238], ["O", 0.8457, 0.4405, 0.9665], ["P", 0.6363, 0.4891, 0.3737], ["O", 0.2029, 0.6477, 0.6614], ["O", 0.5364, 0.1964, 0.9162], ["O", 0.8671, 0.0791, 0.8276], ["O", 0.124, 0.8228, 0.5716], ["O", 0.2183, 0.8069, 0.3795], ["O", 0.1346, 0.3798, 0.9783], ["P", 0.7311, 0.3789, 0.9368], ["O", 0.0547, 0.4563, 0.1644], ["P", 0.8802, 0.5729, 0.9808], ["O", 0.9468, 0.8948, 0.874], ["O", 0.12, 0.9908, 0.4465]]}, "structure_after_r2scan": {"lattice_angstrom": [[11.96, 0.064, 0.075], [0.064, 11.52, 0.778], [0.075, 0.778, 11.806]], "sites_fractional": [["O", 0.9478, 0.4305, 0.3205], ["O", 0.3018, 0.5178, 0.9064], ["O", 0.808, 0.6312, 0.9509], ["O", 0.182, 0.0288, 0.8539], ["O", 0.0819, 0.2866, 0.5182], ["O", 0.912, 0.5842, 0.4386], ["O", 0.701, 0.1259, 0.7689], ["O", 0.8823, 0.2434, 0.7198], ["P", 0.8798, 0.6555, 0.5435], ["O", 0.5945, 0.3858, 0.4234], ["P", 0.487, 0.3038, 0.4151], ["O", 0.5232, 0.0092, 0.7871], ["O", 0.6054, 0.7838, 0.9774], ["P", 0.8198, 0.1736, 0.8081], ["O", 0.2235, 0.8737, 0.728], ["O", 0.1652, 0.2436, 0.7686], ["P", 0.3043, 0.765, 0.0685], ["O", 0.884, 0.5028, 0.1275], ["O", 0.0261, 0.9365, 0.3661], ["O", 0.3409, 0.4095, 0.6878], ["P", 0.1888, 0.1186, 0.7498], ["P", 0.059, 0.1631, 0.5404], ["P", 0.4282, 0.1767, 0.9648], ["O", 0.8381, 0.3734, 0.5057], ["O", 0.2269, 0.2366, 0.1664], ["O", 0.8584, 0.8236, 0.3005], ["P", 0.9884, 0.4722, 0.1963], ["O", 0.4365, 0.8274, 0.719], ["O", 0.1188, 0.4911, 0.7363], ["O", 0.505, 0.713, 0.5582], ["Hf", 0.3512, 0.9507, 0.8169], ["O", 0.3057, 0.0991, 0.6993], ["O", 0.2412, 0.4585, 0.1106], ["O", 0.3599, 0.2758, 0.9048], ["O", 0.4392, 0.3234, 0.2987], ["O", 0.0941, 0.0942, 0.6593], ["P", 0.9228, 0.8721, 0.0587], ["O", 0.3176, 0.8233, 0.9465], ["O", 0.9621, 0.9741, 0.1036], ["Hf", 0.5471, 0.3307, 0.1475], ["O", 0.7895, 0.2253, 0.921], ["O", 0.7564, 0.5089, 0.3377], ["O", 0.9585, 0.6004, 0.6416], ["P", 0.9118, 0.8719, 0.3924], ["P", 0.4329, 0.8254, 0.5911], ["P", 0.4793, 0.6061, 0.4948], ["Hf", 0.2314, 0.3833, 0.8251], ["O", 0.0681, 0.5749, 0.2014], ["O", 0.6862, 0.4094, 0.8238], ["O", 0.9684, 0.7484, 0.1143], ["P", 0.1749, 0.3375, 0.1018], ["O", 0.5874, 0.6029, 0.4062], ["P", 0.201, 0.8087, 0.6318], ["P", 0.6345, 0.1296, 0.3678], ["O", 0.9063, 0.1571, 0.3165], ["O", 0.7901, 0.8549, 0.0571], ["O", 0.7618, 0.657, 0.5705], ["O", 0.3764, 0.5977, 0.434], ["O", 0.6424, 0.2281, 0.267], ["O", 0.0168, 0.557, 0.9622], ["O", 0.9347, 0.9088, 0.7109], ["O", 0.7677, 0.8705, 0.8444], ["P", 0.0932, 0.5796, 0.6339], ["P", 0.084, 0.7144, 0.1771], ["O", 0.4435, 0.4453, 0.0559], ["O", 0.6583, 0.9994, 0.9537], ["O", 0.6234, 0.0106, 0.3457], ["O", 0.7373, 0.1492, 0.4527], ["O", 0.1704, 0.7313, 0.0762], ["O", 0.509, 0.4998, 0.589], ["P", 0.8623, 0.4651, 0.4145], ["O", 0.5266, 0.2899, 0.6826], ["O", 0.4664, 0.2013, 0.0822], ["O", 0.588, 0.4926, 0.2249], ["O", 0.5353, 0.1788, 0.4482], ["O", 0.9372, 0.7772, 0.5006], ["O", 0.4064, 0.3372, 0.5079], ["O", 0.3078, 0.7693, 0.5722], ["O", 0.3562, 0.6353, 0.0652], ["P", 0.8595, 0.1071, 0.4255], ["O", 0.3859, 0.0567, 0.954], ["O", 0.8423, 0.9682, 0.447], ["P", 0.8903, 0.9234, 0.822], ["O", 0.4535, 0.931, 0.5136], ["P", 0.4483, 0.3773, 0.6314], ["O", 0.1332, 0.569, 0.5197], ["O", 0.107, 0.7593, 0.2819], ["O", 0.931, 0.1241, 0.534], ["O", 0.3452, 0.8158, 0.1646], ["O", 0.6784, 0.3464, 0.0406], ["P", 0.6977, 0.8632, 0.9611], ["P", 0.1422, 0.9645, 0.4187], ["P", 0.6017, 0.0764, 0.8479], ["P", 0.3374, 0.514, 0.0282], ["O", 0.8611, 0.4155, 0.9489], ["P", 0.6268, 0.5005, 0.3418], ["O", 0.1304, 0.7016, 0.6773], ["O", 0.5511, 0.1814, 0.8991], ["O", 0.8782, 0.0521, 0.857], ["O", 0.1294, 0.8833, 0.5395], ["O", 0.242, 0.9525, 0.3529], ["O", 0.1464, 0.3411, 0.9774], ["P", 0.7439, 0.3609, 0.9264], ["O", 0.0569, 0.3692, 0.1644], ["P", 0.8955, 0.5433, 0.9783], ["O", 0.9574, 0.8634, 0.928], ["O", 0.1223, 0.0915, 0.4521]]}, "run_times": ["r²SCAN and HSE06 on the channel's crystal in our DFT code (8 atoms): 8 s on 16 vCPUs (Intel Xeon).", "melt, quench and vibrations of the glass with PET-MAD, 6 runs (107 atoms): 2,508 to 2,619 s each on 4 vCPUs (AMD EPYC).", "r²SCAN relaxation of the glass in our DFT code, 6 runs (107 atoms): 429 to 899 s each on 16 vCPUs (AMD EPYC, Intel Xeon).", "levels of the glass in our DFT code, once with HSE06 and twice with dielectric-dependent PBE0, 6 runs (107 atoms): 278 to 500 s each on 16 vCPUs (AMD EPYC, Intel Xeon).", "melt and quench of the insulator on the channel with PET-MAD, 10 runs (280 atoms): 971 to 2,320 s each on 16 vCPUs (AMD EPYC).", "r²SCAN relaxation of the stack in our DFT code, 10 runs (376 atoms): 467 to 930 s each on 16 vCPUs (Intel Xeon)."]}